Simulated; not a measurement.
{"material": "TaB₂ on Ge(111)", "family": "metallic compounds on silicon and germanium", "design": {"semiconductor": "Ge", "face": "(111)", "contact": "TaB2"}, "name": "TaB₂ on Ge(111)", "semiconductor": "Ge", "semiconductor_face": "(111)", "contact": "TaB2", "contact_structure": "AlB₂ type", "contact_space_group": "P6/mmm", "spin": "none, so any magnetic order is left out", "terminating_element": null, "segregated_element": null, "method": "Periodic cells of alternating semiconductor and contact, each with two interfaces and its own orientation of the contact, which takes the strain. The learned potential PET-MAD chose each cell's endings and arrangement. Our DFT code then relaxed all but the semiconductor's middle in r²SCAN (PAW, 480 eV). A barrier joins r²SCAN's Fermi level to the bulk's HSE06 band edges through the electrostatic potential in that middle, with spin–orbit coupling in the valence edge. It and the interface energy are means of the cell's two interfaces. The interface energy is against the bulk semiconductor and the strained contact, whose strain energy is the learned potential's, at the chemical potentials given, which are in the middle of any range that is left free, and against the pure element for any added atoms. That with no reservoir has each cell at the potentials that favour it least, of those that the two crystals allow. A relaxation has settled once its forces are under 0.12 eV/Å and the next step promises under 0.03 eV, or once they are under 0.35 eV/Å and two steps have gained under 0.03 eV.", "check_against_measurements": {"summary": "This method failed its comparison with measurements on such contacts. Against published barriers of 12 compound contacts on Si and Ge, half of them sputtered nitrides and most with one reading, it was 0.30 eV off (root mean square). The difference between two contacts was 0.36 eV off, which is worse than the 0.26 eV of predicting none, and had the right sign in only 7 of 18 pairs that differ by 0.2 eV or more. Three of the nitrides, including the worst miss, had an amorphous layer at the interface, which the calculation lacks, but it fails without them too. SiGe and interface energies are unchecked. So these values are this method's, and aren't known to be a real contact's.", "properties": {}}, "known_limit": "In the comparison with measurements, six of the seven contacts on Ge whose electron barriers were calculated under 0.35 eV measure 0.49 to 0.60 eV. So a low calculated electron barrier on Ge, or a high one for holes, is probably not a real contact's.", "notes": ["every interface is clean and at 0 K; the search lets the outer 3 to 4 Å of each crystal mix, which for a reactive metal can take up most or all of the contact, as that may be only 11 Å thick", "the search is short and can miss the lowest arrangement, and the barriers have no image lowering or band bending", "the k-mesh is shifted to leave out the zone's centre, so states at a band's very edge aren't sampled; a negative barrier means that the Fermi level lies in the band, and its size is rough", "VASP supplied the band edges' small steps from the k-mesh to the true extrema, and the spin–orbit shift"], "caution": "Some of these results are doubtful; see the notes after them.", "electron_barrier_eV": 0.64, "hole_barrier_eV": 0.02, "hse06_band_gap_eV": 0.65, "interface_energy_J_per_m2": 1.24, "interface_energy_with_no_reservoir_J_per_m2": 2.18, "values_are": "means over the cells", "cells_without_a_result": 0, "barrier_standard_error_eV": 0.08, "barrier_standard_error_is": "from the 0.14 eV by which such a contact's cells usually scatter", "chemical_potentials_against_the_elements_eV": {"Ge": 0.0, "Ta": -1.02, "B": -0.51}, "cells": [{"contact_face": "(0001)", "contact_strains_percent": [-0.8, -0.8], "area_angstrom2": 97.6, "formula": "B96Ge108Ta60", "electron_barrier_eV": 0.53, "hole_barrier_eV": 0.12, "interface_energy_J_per_m2": 1.22, "k_mesh": [4, 4, 1], "largest_force_eV_per_angstrom": 0.094, "relaxation_settled": true, "thickest_mixed_layer_angstrom": 0.0, "contact_atoms": 156, "contact_atoms_over_3.6_angstrom_from_the_semiconductors": 132, "structure_from_the_learned_potential": {"lattice_angstrom": [[-2.007, 10.427, 0.0], [-8.027, -6.951, 0.0], [-3.254, -0.467, 39.608]], "species": ["B", "B", "B", "B", "B", "B", "B", "B", "B", "B", "B", "B", "B", "B", "B", "B", "B", "B", "B", "B", "B", "B", "B", "B", "Ta", "Ta", "Ta", "Ta", "Ta", "Ta", "Ta", "Ta", "Ta", "Ta", "Ta", "Ta", "Ge", "Ge", "Ge", "Ge", "Ge", "Ge", "Ge", "Ge", "Ge", "Ge", "Ge", "Ge", "Ge", "Ge", "Ge", "Ge", "Ge", "Ge", "Ge", "Ge", "Ge", "Ge", "Ge", "Ge", "Ge", "Ge", "Ge", "Ge", "Ge", "Ge", "Ge", "Ge", "Ge", "Ge", "Ge", "Ge", "Ge", "Ge", "Ge", "Ge", "Ge", "Ge", "Ge", "Ge", "Ge", "Ge", "Ge", "Ge", "Ge", "Ge", "Ge", "Ge", "Ge", "Ge", "Ge", "Ge", "Ge", "Ge", "Ge", "Ge", "Ge", "Ge", "Ge", "Ge", "Ge", "Ge", "Ge", "Ge", "Ge", "Ge", "Ge", "Ge", "Ge", "Ge", "Ge", "Ge", "Ge", "Ge", "Ge", "Ge", "Ge", "Ge", "Ge", "Ge", "Ge", "Ge", "Ge", "Ge", "Ge", "Ge", "Ge", "Ge", "Ge", "Ge", "Ge", "Ge", "Ge", "Ge", "Ge", "Ge", "Ge", "Ge", "Ge", "Ge", "Ge", "Ge", "Ge", "Ge", "Ta", "Ta", "Ta", "Ta", "Ta", "Ta", "Ta", "Ta", "Ta", "Ta", "Ta", "Ta", "B", "B", "B", "B", "B", "B", "B", "B", "B", "B", "B", "B", "B", "B", "B", "B", "B", "B", "B", "B", "B", "B", "B", "B", "Ta", "Ta", "Ta", "Ta", "Ta", "Ta", "Ta", "Ta", "Ta", "Ta", "Ta", "Ta", "B", "B", "B", "B", "B", "B", "B", "B", "B", "B", "B", "B", "B", "B", "B", "B", "B", "B", "B", "B", "B", "B", "B", "B", "Ta", "Ta", "Ta", "Ta", "Ta", "Ta", "Ta", "Ta", "Ta", "Ta", "Ta", "Ta", "B", "B", "B", "B", "B", "B", "B", "B", "B", "B", "B", "B", "B", "B", "B", "B", "B", "B", "B", "B", "B", "B", "B", "B", "Ta", "Ta", "Ta", "Ta", "Ta", "Ta", "Ta", "Ta", "Ta", "Ta", "Ta", "Ta"], "cartesian_positions_angstrom": [[-5.996, 1.157, -14.877], [-6.992, -1.748, -14.839], [-8.013, 3.472, -14.838], [-8.002, -4.636, -14.83], [-2.982, 1.747, -14.84], [-4.992, 4.069, -14.808], [-4.981, -4.056, -14.794], [-5.65, -0.591, -14.832], [-6.653, -3.483, -14.803], [-7.683, 1.73, -14.832], [-1.987, 4.641, -14.795], [-6.664, 4.641, -14.798], [-4.656, 2.33, -14.833], [-3.976, -1.168, -14.808], [-1.648, 2.906, -14.801], [-9.021, 0.57, -14.807], [-3.657, 5.225, -14.757], [-2.644, -0.007, -14.799], [-0.984, -0.59, -14.795], [-3.988, 6.95, -14.746], [-8.679, -1.166, -14.798], [-7.678, -6.381, -14.802], [-3.64, -2.903, -14.756], [-2.662, 8.098, -14.754], [-6.347, 2.875, -13.304], [-4.332, 0.604, -13.307], [-6.347, -5.231, -13.253], [-3.324, 3.465, -13.23], [-7.309, -0.007, -13.307], [-8.31, -2.905, -13.249], [-5.331, -2.311, -13.228], [-1.32, 1.178, -13.252], [-5.344, 5.774, -13.136], [-9.328, 2.316, -13.227], [-2.291, 6.357, -13.133], [-2.322, -1.712, -13.136], [-6.004, 1.161, -11.208], [-5.187, 3.796, -11.084], [-4.154, -0.857, -11.08], [-8.688, 0.543, -11.082], [-8.031, 3.398, -11.09], [-1.852, 4.502, -11.101], [-5.153, -4.129, -11.1], [-0.952, -0.407, -11.098], [-3.054, 1.802, -11.095], [-6.906, -1.709, -11.088], [-3.986, 6.97, -11.092], [-8.007, -4.637, -11.093], [-5.874, 3.548, -8.635], [-5.965, -3.555, -8.728], [-6.015, 1.158, -7.9], [-1.956, 3.57, -8.713], [-4.011, -0.159, -8.627], [-8.155, 0.083, -8.629], [-0.09, -0.008, -8.712], [-4.008, 6.952, -8.606], [-2.051, 1.186, -7.822], [-8.015, 4.579, -7.823], [-7.972, -2.284, -7.819], [-3.918, 4.674, -7.745], [-4.024, -2.419, -7.745], [-2.082, 8.169, -7.743], [-8.027, -2.317, -5.325], [-2.007, 8.11, -5.325], [-6.02, 1.158, -5.325], [-8.027, 4.634, -5.325], [-2.007, 1.158, -5.325], [-4.013, 4.634, -5.325], [-4.013, -2.317, -5.325], [-6.02, -1.158, -4.506], [-8.027, 2.317, -4.506], [-4.013, 2.317, -4.506], [-6.02, 5.793, -4.506], [-8.027, -4.634, -4.506], [-2.007, 5.793, -4.506], [-2.007, -1.158, -4.506], [-6.02, -1.158, -2.048], [-8.027, 2.317, -2.048], [-4.013, 2.317, -2.048], [-6.02, 5.793, -2.048], [-8.027, -4.634, -2.048], [-2.007, 5.793, -2.048], [-2.007, -1.158, -2.048], [-4.013, 0.0, -1.229], [-6.02, 3.476, -1.229], [-2.007, 3.476, -1.229], [-4.013, 6.951, -1.229], [-6.02, -3.476, -1.229], [-8.027, 0.0, -1.229], [-2.007, 10.427, -1.229], [-4.013, 0.0, 1.229], [-6.02, 3.476, 1.229], [-2.007, 3.476, 1.229], [-4.013, 6.951, 1.229], [-6.02, -3.476, 1.229], [-8.027, 0.0, 1.229], [0.0, 0.0, 1.229], [-2.007, 1.158, 2.048], [-4.013, 4.634, 2.048], [-8.027, -2.317, 2.048], [-2.007, 8.11, 2.048], [-4.013, -2.317, 2.048], [-6.02, 1.158, 2.048], [-8.027, 4.634, 2.048], [-2.007, 1.158, 4.506], [-4.013, 4.634, 4.506], [-8.027, -2.317, 4.506], [-2.007, 8.11, 4.506], [-4.013, -2.317, 4.506], [-6.02, 1.158, 4.506], [-8.027, 4.634, 4.506], [-8.027, -4.634, 5.325], [-2.007, 5.793, 5.325], [-6.02, -1.158, 5.325], [-8.027, 2.317, 5.325], [-2.007, -1.158, 5.325], [-4.013, 2.317, 5.325], [-6.02, 5.793, 5.325], [-2.021, -1.166, 7.74], [-5.992, 5.777, 7.731], [-2.002, 5.894, 7.751], [-6.088, -1.19, 7.791], [-3.967, 2.274, 7.829], [-8.018, 2.314, 7.855], [-4.044, 6.972, 8.577], [-4.043, -0.122, 8.631], [-5.925, 3.504, 8.626], [-2.039, 3.632, 8.633], [-8.047, -4.622, 7.932], [-5.941, -3.53, 8.665], [-2.07, 10.397, 8.741], [-8.082, 0.001, 8.854], [-4.01, 7.186, 11.057], [-7.276, -1.469, 11.07], [-4.416, -0.79, 11.057], [-5.494, 4.065, 11.055], [-1.068, -0.486, 11.086], [-3.112, 1.778, 11.124], [-8.224, 3.728, 11.103], [-5.351, -4.076, 11.081], [-2.17, 4.413, 11.069], [-9.289, 0.726, 11.1], [-6.234, 1.172, 11.122], [-8.284, -4.555, 11.134], [-5.567, 5.908, 13.128], [-2.564, -1.602, 13.151], [-2.538, 6.45, 13.176], [-5.579, -2.204, 13.184], [-8.566, -2.792, 13.238], [-3.577, 3.556, 13.2], [-1.538, 1.252, 13.279], [-9.546, 2.452, 13.236], [-6.603, -5.087, 13.275], [-6.588, 2.977, 13.245], [-7.598, 0.122, 13.258], [-4.555, 0.712, 13.272], [-2.9, 8.21, 14.754], [-3.89, -2.787, 14.748], [-4.233, 7.06, 14.752], [-3.904, 5.323, 14.753], [-6.899, 4.754, 14.773], [-1.896, 3.009, 14.791], [-5.222, -3.936, 14.783], [-5.902, -0.475, 14.788], [-2.89, 0.1, 14.797], [-8.921, -1.055, 14.792], [-6.9, -3.355, 14.801], [-4.228, -1.057, 14.789], [-5.238, 4.174, 14.782], [-2.234, 4.738, 14.791], [-1.221, -0.485, 14.806], [-7.909, -6.266, 14.821], [-7.239, -1.628, 14.807], [-4.903, 2.435, 14.806], [-9.262, 0.686, 14.806], [-8.248, -4.518, 14.836], [-3.226, 1.85, 14.826], [-7.915, 1.846, 14.82], [-8.241, 3.591, 14.831], [-6.241, 1.267, 14.831], [-6.569, 3.013, 16.458], [-5.56, -2.208, 16.446], [-6.563, -5.098, 16.458], [-9.589, 2.419, 16.458], [-2.569, 6.479, 16.439], [-7.579, 0.103, 16.458], [-8.583, -2.784, 16.456], [-1.557, 1.264, 16.462], [-2.558, -1.64, 16.44], [-5.564, 5.907, 16.436], [-3.565, 3.593, 16.448], [-4.564, 0.682, 16.457], [-4.9, 2.427, 18.125], [-6.238, 1.268, 18.126], [-3.895, -2.788, 18.122], [-5.232, -3.944, 18.123], [-6.904, 4.747, 18.124], [-8.245, 3.586, 18.126], [-7.911, 1.847, 18.127], [-9.252, 0.686, 18.126], [-8.917, -1.049, 18.126], [-2.228, 4.746, 18.125], [-5.903, -0.472, 18.126], [-7.241, -1.629, 18.125], [-6.905, -3.364, 18.124], [-8.244, -4.524, 18.126], [-7.909, -6.262, 18.127], [-1.224, -0.473, 18.126], [-2.896, 8.216, 18.125], [-4.233, 7.06, 18.122], [-3.898, 5.325, 18.123], [-5.234, 4.168, 18.124], [-1.892, 3.007, 18.125], [-3.23, 1.848, 18.126], [-2.894, 0.106, 18.126], [-4.23, -1.051, 18.124], [-6.572, 3.009, 19.795], [-5.568, -2.21, 19.796], [-6.57, -5.102, 19.797], [-9.584, 2.426, 19.796], [-2.562, 6.48, 19.798], [-7.576, 0.108, 19.796], [-8.578, -2.788, 19.796], [-1.556, 1.268, 19.796], [-2.562, -1.631, 19.797], [-5.57, 5.903, 19.798], [-3.564, 3.586, 19.796], [-4.566, 0.687, 19.796], [-4.901, 2.427, 21.469], [-6.238, 1.27, 21.469], [-3.9, -2.789, 21.472], [-5.236, -3.945, 21.474], [-6.908, 4.747, 21.471], [-8.245, 3.59, 21.47], [-7.909, 1.85, 21.468], [-9.249, 0.689, 21.469], [-8.913, -1.052, 21.469], [-2.224, 4.741, 21.47], [-5.902, -0.472, 21.469], [-7.239, -1.631, 21.47], [-6.905, -3.367, 21.471], [-8.243, -4.525, 21.47], [-7.909, -6.259, 21.468], [-1.225, -0.469, 21.47], [-2.897, 8.22, 21.47], [-4.236, 7.06, 21.472], [-3.901, 5.322, 21.47], [-5.237, 4.167, 21.471], [-1.89, 3.005, 21.469], [-3.229, 1.848, 21.469], [-2.895, 0.109, 21.469], [-4.234, -1.051, 21.471], [-6.572, 3.02, 23.146], [-5.566, -2.217, 23.157], [-6.567, -5.096, 23.157], [-9.584, 2.437, 23.132], [-2.568, 6.475, 23.131], [-7.567, 0.105, 23.132], [-8.567, -2.795, 23.146], [-1.554, 1.27, 23.143], [-2.573, -1.635, 23.146], [-5.579, 5.904, 23.157], [-3.565, 3.585, 23.142], [-4.566, 0.686, 23.142]]}, "structure_relaxed_in_r2scan": {"lattice_angstrom": [[-2.007, 10.427, 0.0], [-8.027, -6.951, 0.0], [-3.144, -0.519, 39.582]], "species": ["B", "B", "B", "B", "B", "B", "B", "B", "B", "B", "B", "B", "B", "B", "B", "B", "B", "B", "B", "B", "B", "B", "B", "B", "Ta", "Ta", "Ta", "Ta", "Ta", "Ta", "Ta", "Ta", "Ta", "Ta", "Ta", "Ta", "Ge", "Ge", "Ge", "Ge", "Ge", "Ge", "Ge", "Ge", "Ge", "Ge", "Ge", "Ge", "Ge", "Ge", "Ge", "Ge", "Ge", "Ge", "Ge", "Ge", "Ge", "Ge", "Ge", "Ge", "Ge", "Ge", "Ge", "Ge", "Ge", "Ge", "Ge", "Ge", "Ge", "Ge", "Ge", "Ge", "Ge", "Ge", "Ge", "Ge", "Ge", "Ge", "Ge", "Ge", "Ge", "Ge", "Ge", "Ge", "Ge", "Ge", "Ge", "Ge", "Ge", "Ge", "Ge", "Ge", "Ge", "Ge", "Ge", "Ge", "Ge", "Ge", "Ge", "Ge", "Ge", "Ge", "Ge", "Ge", "Ge", "Ge", "Ge", "Ge", "Ge", "Ge", "Ge", "Ge", "Ge", "Ge", "Ge", "Ge", "Ge", "Ge", "Ge", "Ge", "Ge", "Ge", "Ge", "Ge", "Ge", "Ge", "Ge", "Ge", "Ge", "Ge", "Ge", "Ge", "Ge", "Ge", "Ge", "Ge", "Ge", "Ge", "Ge", "Ge", "Ge", "Ge", "Ge", "Ge", "Ta", "Ta", "Ta", "Ta", "Ta", "Ta", "Ta", "Ta", "Ta", "Ta", "Ta", "Ta", "B", "B", "B", "B", "B", "B", "B", "B", "B", "B", "B", "B", "B", "B", "B", "B", "B", "B", "B", "B", "B", "B", "B", "B", "Ta", "Ta", "Ta", "Ta", "Ta", "Ta", "Ta", "Ta", "Ta", "Ta", "Ta", "Ta", "B", "B", "B", "B", "B", "B", "B", "B", "B", "B", "B", "B", "B", "B", "B", "B", "B", "B", "B", "B", "B", "B", "B", "B", "Ta", "Ta", "Ta", "Ta", "Ta", "Ta", "Ta", "Ta", "Ta", "Ta", "Ta", "Ta", "B", "B", "B", "B", "B", "B", "B", "B", "B", "B", "B", "B", "B", "B", "B", "B", "B", "B", "B", "B", "B", "B", "B", "B", "Ta", "Ta", "Ta", "Ta", "Ta", "Ta", "Ta", "Ta", "Ta", "Ta", "Ta", "Ta"], "cartesian_positions_angstrom": [[-5.997, 1.162, -14.864], [-6.998, -1.741, -14.823], [-8.009, 3.478, -14.825], [-8.002, -4.634, -14.805], [-2.983, 1.744, -14.825], [-4.994, 4.072, -14.808], [-4.986, -4.051, -14.783], [-5.657, -0.587, -14.833], [-6.661, -3.477, -14.792], [-7.68, 1.74, -14.832], [-1.988, 4.641, -14.784], [-6.665, 4.647, -14.8], [-4.655, 2.329, -14.835], [-3.978, -1.162, -14.802], [-1.651, 2.905, -14.792], [-9.019, 0.574, -14.805], [-3.659, 5.228, -14.762], [-2.644, -0.004, -14.799], [-0.982, -0.584, -14.782], [-3.99, 6.954, -14.745], [-8.682, -1.161, -14.795], [-7.674, -6.374, -14.793], [-3.646, -2.898, -14.761], [-2.661, 8.104, -14.76], [-6.334, 2.889, -13.294], [-4.334, 0.593, -13.294], [-6.337, -5.228, -13.209], [-3.333, 3.472, -13.21], [-7.324, 0.003, -13.292], [-8.323, -2.898, -13.211], [-5.332, -2.305, -13.203], [-1.323, 1.17, -13.216], [-5.337, 5.788, -13.125], [-9.329, 2.312, -13.205], [-2.3, 6.366, -13.121], [-2.321, -1.717, -13.123], [-6.004, 1.17, -11.138], [-5.163, 3.86, -11.093], [-4.106, -0.903, -11.092], [-8.744, 0.541, -11.09], [-7.972, 3.347, -11.05], [-1.902, 4.454, -11.091], [-5.178, -4.035, -11.09], [-0.882, -0.412, -11.095], [-3.131, 1.774, -11.053], [-6.908, -1.642, -11.046], [-3.986, 6.954, -11.077], [-8.004, -4.627, -11.03], [-5.95, 3.535, -8.671], [-5.998, -3.524, -8.698], [-6.018, 1.158, -7.912], [-1.979, 3.52, -8.693], [-4.001, -0.094, -8.665], [-8.111, 0.033, -8.665], [-0.054, -0.005, -8.692], [-4.01, 6.952, -8.6], [-2.026, 1.166, -7.805], [-8.026, 4.607, -7.805], [-8.005, -2.307, -7.803], [-3.968, 4.647, -7.762], [-4.024, -2.368, -7.761], [-2.038, 8.138, -7.759], [-8.027, -2.317, -5.325], [-2.007, 8.11, -5.325], [-6.02, 1.158, -5.325], [-8.027, 4.634, -5.325], [-2.007, 1.158, -5.325], [-4.013, 4.634, -5.325], [-4.013, -2.317, -5.325], [-6.02, -1.158, -4.506], [-8.027, 2.317, -4.506], [-4.013, 2.317, -4.506], [-6.02, 5.793, -4.506], [-8.027, -4.634, -4.506], [-2.007, 5.793, -4.506], [-2.007, -1.158, -4.506], [-6.02, -1.158, -2.048], [-8.027, 2.317, -2.048], [-4.013, 2.317, -2.048], [-6.02, 5.793, -2.048], [-8.027, -4.634, -2.048], [-2.007, 5.793, -2.048], [-2.007, -1.158, -2.048], [-4.013, 0.0, -1.229], [-6.02, 3.476, -1.229], [-2.007, 3.476, -1.229], [-4.013, 6.951, -1.229], [-6.02, -3.476, -1.229], [-8.027, 0.0, -1.229], [-2.007, 10.427, -1.229], [-4.013, 0.0, 1.229], [-6.02, 3.476, 1.229], [-2.007, 3.476, 1.229], [-4.013, 6.951, 1.229], [-6.02, -3.476, 1.229], [-8.027, 0.0, 1.229], [0.0, 0.0, 1.229], [-2.007, 1.158, 2.048], [-4.013, 4.634, 2.048], [-8.027, -2.317, 2.048], [-2.007, 8.11, 2.048], [-4.013, -2.317, 2.048], [-6.02, 1.158, 2.048], [-8.027, 4.634, 2.048], [-2.007, 1.158, 4.506], [-4.013, 4.634, 4.506], [-8.027, -2.317, 4.506], [-2.007, 8.11, 4.506], [-4.013, -2.317, 4.506], [-6.02, 1.158, 4.506], [-8.027, 4.634, 4.506], [-8.027, -4.634, 5.325], [-2.007, 5.793, 5.325], [-6.02, -1.158, 5.325], [-8.027, 2.317, 5.325], [-2.007, -1.158, 5.325], [-4.013, 2.317, 5.325], [-6.02, 5.793, 5.325], [-2.046, -1.17, 7.752], [-6.009, 5.794, 7.746], [-2.034, 5.824, 7.756], [-6.1, -1.182, 7.821], [-3.988, 2.283, 7.828], [-8.047, 2.365, 7.842], [-4.033, 6.962, 8.596], [-4.057, -0.103, 8.662], [-5.95, 3.518, 8.658], [-2.012, 3.559, 8.69], [-8.056, -4.63, 7.867], [-5.984, -3.541, 8.676], [-2.11, 10.417, 8.704], [-8.12, 0.044, 8.711], [-4.062, 6.996, 11.077], [-7.303, -1.628, 11.066], [-4.2, -0.888, 11.088], [-5.262, 3.908, 11.08], [-0.954, -0.351, 11.106], [-3.087, 1.696, 11.077], [-8.065, 3.637, 11.072], [-5.338, -3.948, 11.093], [-2.052, 4.459, 11.099], [-8.96, 0.655, 11.093], [-6.124, 1.184, 11.091], [-8.123, -4.552, 11.115], [-5.471, 5.853, 13.115], [-2.442, -1.659, 13.127], [-2.432, 6.424, 13.145], [-5.48, -2.237, 13.184], [-8.477, -2.842, 13.28], [-3.459, 3.515, 13.198], [-1.432, 1.223, 13.27], [-9.443, 2.399, 13.211], [-6.467, -5.138, 13.269], [-6.457, 2.949, 13.273], [-7.469, 0.069, 13.268], [-4.46, 0.646, 13.275], [-2.789, 8.165, 14.764], [-3.78, -2.832, 14.754], [-4.124, 7.014, 14.749], [-3.795, 5.286, 14.762], [-6.787, 4.711, 14.803], [-1.792, 2.962, 14.821], [-5.112, -3.979, 14.792], [-5.79, -0.523, 14.824], [-2.778, 0.05, 14.806], [-8.817, -1.093, 14.813], [-6.789, -3.403, 14.82], [-4.114, -1.103, 14.798], [-5.124, 4.13, 14.802], [-2.132, 4.701, 14.806], [-1.108, -0.528, 14.801], [-7.796, -6.314, 14.825], [-7.132, -1.672, 14.829], [-4.789, 2.387, 14.829], [-9.147, 0.642, 14.812], [-8.133, -4.569, 14.846], [-3.119, 1.799, 14.834], [-7.805, 1.803, 14.835], [-8.128, 3.543, 14.834], [-6.128, 1.222, 14.851], [-6.466, 2.966, 16.504], [-5.456, -2.253, 16.496], [-6.458, -5.144, 16.501], [-9.476, 2.378, 16.49], [-2.459, 6.436, 16.472], [-7.469, 0.061, 16.502], [-8.476, -2.83, 16.496], [-1.447, 1.22, 16.498], [-2.446, -1.679, 16.48], [-5.458, 5.862, 16.482], [-3.458, 3.544, 16.491], [-4.454, 0.638, 16.505], [-4.793, 2.38, 18.139], [-6.129, 1.222, 18.136], [-3.787, -2.833, 18.13], [-5.123, -3.99, 18.132], [-6.798, 4.699, 18.138], [-8.136, 3.54, 18.135], [-7.803, 1.802, 18.136], [-9.142, 0.643, 18.13], [-8.809, -1.094, 18.135], [-2.117, 4.699, 18.133], [-5.796, -0.516, 18.139], [-7.133, -1.675, 18.136], [-6.8, -3.412, 18.138], [-8.135, -4.571, 18.138], [-7.802, -6.307, 18.136], [-1.113, -0.517, 18.132], [-2.787, 8.174, 18.128], [-4.123, 7.015, 18.124], [-3.79, 5.279, 18.13], [-5.125, 4.121, 18.13], [-1.783, 2.96, 18.138], [-3.12, 1.801, 18.137], [-2.785, 0.061, 18.136], [-4.121, -1.097, 18.132], [-6.464, 2.96, 19.8], [-5.458, -2.256, 19.799], [-6.462, -5.148, 19.799], [-9.473, 2.381, 19.791], [-2.451, 6.433, 19.787], [-7.468, 0.061, 19.796], [-8.468, -2.834, 19.796], [-1.448, 1.224, 19.794], [-2.452, -1.674, 19.795], [-5.462, 5.856, 19.794], [-3.453, 3.54, 19.79], [-4.456, 0.641, 19.799], [-4.792, 2.38, 21.457], [-6.128, 1.221, 21.454], [-3.791, -2.834, 21.457], [-5.126, -3.991, 21.465], [-6.799, 4.7, 21.462], [-8.136, 3.541, 21.459], [-7.803, 1.802, 21.453], [-9.141, 0.642, 21.45], [-8.808, -1.096, 21.45], [-2.119, 4.696, 21.456], [-5.795, -0.518, 21.455], [-7.131, -1.678, 21.456], [-6.798, -3.413, 21.46], [-8.135, -4.571, 21.459], [-7.802, -6.307, 21.455], [-1.114, -0.516, 21.455], [-2.79, 8.174, 21.448], [-4.128, 7.014, 21.457], [-3.794, 5.277, 21.452], [-5.127, 4.12, 21.46], [-1.785, 2.959, 21.457], [-3.12, 1.801, 21.458], [-2.787, 0.063, 21.457], [-4.124, -1.096, 21.46], [-6.464, 2.967, 23.098], [-5.461, -2.26, 23.113], [-6.464, -5.145, 23.109], [-9.478, 2.383, 23.079], [-2.456, 6.432, 23.081], [-7.464, 0.06, 23.081], [-8.468, -2.836, 23.095], [-1.446, 1.223, 23.099], [-2.46, -1.68, 23.096], [-5.465, 5.854, 23.112], [-3.456, 3.538, 23.102], [-4.459, 0.644, 23.098]]}}, {"contact_face": "(10-10)", "contact_strains_percent": [5.1, -2.6], "area_angstrom2": 41.8, "formula": "B40Ge44Ta24", "electron_barrier_eV": 0.75, "hole_barrier_eV": -0.09, "interface_energy_J_per_m2": 1.26, "k_mesh": [4, 4, 1], "largest_force_eV_per_angstrom": 0.096, "relaxation_settled": true, "thickest_mixed_layer_angstrom": 0.0, "contact_atoms": 64, "contact_atoms_over_3.6_angstrom_from_the_semiconductors": 45, "structure_from_the_learned_potential": {"lattice_angstrom": [[0.0, 6.951, 0.0], [-6.02, -3.476, 0.0], [-2.576, -2.796, 38.579]], "species": ["Ta", "Ta", "Ta", "Ta", "B", "B", "B", "B", "B", "B", "B", "B", "Ta", "Ta", "Ta", "Ta", "Ge", "Ge", "Ge", "Ge", "Ge", "Ge", "Ge", "Ge", "Ge", "Ge", "Ge", "Ge", "Ge", "Ge", "Ge", "Ge", "Ge", "Ge", "Ge", "Ge", "Ge", "Ge", "Ge", "Ge", "Ge", "Ge", "Ge", "Ge", "Ge", "Ge", "Ge", "Ge", "Ge", "Ge", "Ge", "Ge", "Ge", "Ge", "Ge", "Ge", "Ge", "Ge", "Ge", "Ge", "Ta", "Ta", "Ta", "Ta", "B", "B", "B", "B", "B", "B", "B", "B", "Ta", "Ta", "Ta", "Ta", "B", "B", "B", "B", "B", "B", "B", "B", "Ta", "Ta", "Ta", "Ta", "B", "B", "B", "B", "B", "B", "B", "B", "Ta", "Ta", "Ta", "Ta", "B", "B", "B", "B", "B", "B", "B", "B"], "cartesian_positions_angstrom": [[-3.999, 3.614, -15.336], [-0.991, 5.352, -15.337], [-2.493, 1.008, -15.333], [-5.507, -0.732, -15.333], [-4.756, 1.444, -14.422], [-3.247, -1.168, -14.42], [-1.743, 3.177, -14.406], [-0.241, 0.575, -14.405], [-4.0, 0.139, -13.538], [-5.506, 2.746, -13.521], [-2.494, 4.482, -13.517], [-0.989, 1.876, -13.479], [-0.219, 4.065, -12.736], [-3.271, 2.3, -12.734], [-4.731, -2.027, -12.732], [-1.76, -0.309, -12.731], [-4.0, 0.13, -11.146], [-0.997, 1.894, -11.158], [-5.557, 2.837, -11.105], [-2.43, 4.377, -11.095], [-1.98, 3.539, -8.665], [-3.988, 0.011, -8.645], [-5.941, 3.438, -8.634], [-1.962, 1.172, -7.849], [-3.981, 4.654, -7.779], [-5.981, 1.156, -7.769], [-2.007, 1.158, -5.325], [-4.013, -2.317, -5.325], [0.0, 4.634, -5.325], [0.0, 2.317, -4.506], [-2.007, 5.793, -4.506], [-4.013, 2.317, -4.506], [0.0, 2.317, -2.048], [-2.007, -1.158, -2.048], [-4.013, 2.317, -2.048], [-4.013, 0.0, -1.229], [0.0, 6.951, -1.229], [-2.007, 3.476, -1.229], [-4.013, 0.0, 1.229], [0.0, 0.0, 1.229], [-2.007, 3.476, 1.229], [-2.007, 1.158, 2.048], [-4.013, 4.634, 2.048], [0.0, 4.634, 2.048], [-2.007, 1.158, 4.506], [-4.013, -2.317, 4.506], [0.0, 4.634, 4.506], [0.0, 2.317, 5.325], [-2.007, 5.793, 5.325], [-4.013, 2.317, 5.325], [-4.036, 2.307, 7.77], [-2.043, 5.767, 7.808], [-0.043, 2.302, 7.814], [-4.062, 0.015, 8.621], [-0.014, 6.901, 8.622], [-2.07, 3.446, 8.743], [-1.357, 2.187, 11.097], [-2.776, 4.642, 11.098], [-5.84, 3.028, 11.115], [-4.292, 0.346, 11.119], [-5.071, -1.786, 12.707], [-2.061, -0.055, 12.707], [-0.535, 4.306, 12.717], [-3.586, 2.544, 12.724], [-1.309, 2.12, 13.474], [-2.815, 4.728, 13.479], [-5.824, 2.99, 13.518], [-4.319, 0.384, 13.519], [-0.559, 0.82, 14.391], [-2.062, 3.424, 14.389], [-3.566, -0.923, 14.393], [-5.073, 1.686, 14.406], [-5.824, -0.489, 15.312], [-1.31, 5.596, 15.313], [-2.809, 1.251, 15.314], [-4.316, 3.86, 15.314], [-0.557, 0.818, 16.188], [-3.567, -0.921, 16.189], [-2.062, 3.424, 16.185], [-5.072, 1.686, 16.195], [-1.31, 2.122, 17.076], [-4.319, 0.382, 17.076], [-2.814, 4.727, 17.076], [-5.825, 2.991, 17.076], [-3.564, 2.556, 17.956], [-0.556, 4.293, 17.956], [-5.07, -1.789, 17.956], [-2.06, -0.051, 17.956], [-1.31, 2.121, 18.84], [-4.319, 0.382, 18.839], [-2.814, 4.727, 18.839], [-5.825, 2.99, 18.84], [-2.062, 3.425, 19.722], [-5.072, 1.686, 19.721], [-3.567, -0.92, 19.722], [-0.557, 0.818, 19.721], [-4.317, 3.859, 20.6], [-1.308, 5.597, 20.6], [-5.822, -0.485, 20.6], [-2.813, 1.252, 20.6], [-2.063, 3.426, 21.486], [-5.072, 1.685, 21.485], [-3.568, -0.92, 21.485], [-0.558, 0.818, 21.485], [-2.815, 4.728, 22.376], [-5.825, 2.99, 22.367], [-4.32, 0.383, 22.376], [-1.31, 2.121, 22.367]]}, "structure_relaxed_in_r2scan": {"lattice_angstrom": [[0.0, 6.951, 0.0], [-6.02, -3.476, 0.0], [-2.648, -2.781, 38.697]], "species": ["Ta", "Ta", "Ta", "Ta", "B", "B", "B", "B", "B", "B", "B", "B", "Ta", "Ta", "Ta", "Ta", "Ge", "Ge", "Ge", "Ge", "Ge", "Ge", "Ge", "Ge", "Ge", "Ge", "Ge", "Ge", "Ge", "Ge", "Ge", "Ge", "Ge", "Ge", "Ge", "Ge", "Ge", "Ge", "Ge", "Ge", "Ge", "Ge", "Ge", "Ge", "Ge", "Ge", "Ge", "Ge", "Ge", "Ge", "Ge", "Ge", "Ge", "Ge", "Ge", "Ge", "Ge", "Ge", "Ge", "Ge", "Ta", "Ta", "Ta", "Ta", "B", "B", "B", "B", "B", "B", "B", "B", "Ta", "Ta", "Ta", "Ta", "B", "B", "B", "B", "B", "B", "B", "B", "Ta", "Ta", "Ta", "Ta", "B", "B", "B", "B", "B", "B", "B", "B", "Ta", "Ta", "Ta", "Ta", "B", "B", "B", "B", "B", "B", "B", "B"], "cartesian_positions_angstrom": [[-3.954, 3.59, -15.412], [-0.947, 5.319, -15.395], [-2.417, 1.001, -15.411], [-5.499, -0.785, -15.376], [-4.712, 1.414, -14.48], [-3.194, -1.196, -14.473], [-1.693, 3.146, -14.428], [-0.199, 0.547, -14.433], [-3.955, 0.108, -13.615], [-5.457, 2.719, -13.594], [-2.451, 4.449, -13.585], [-0.945, 1.845, -13.527], [-0.153, 4.051, -12.773], [-3.25, 2.259, -12.788], [-4.657, -2.058, -12.79], [-1.738, -0.349, -12.767], [-3.963, 0.094, -11.115], [-0.932, 1.867, -11.124], [-5.556, 2.886, -11.098], [-2.365, 4.269, -11.101], [-2.015, 3.56, -8.644], [-4.013, 0.031, -8.622], [-5.974, 3.47, -8.639], [-1.983, 1.192, -7.828], [-4.005, 4.661, -7.768], [-6.005, 1.179, -7.771], [-2.007, 1.158, -5.325], [-4.013, -2.317, -5.325], [0.0, 4.634, -5.325], [0.0, 2.317, -4.506], [-2.007, 5.793, -4.506], [-4.013, 2.317, -4.506], [0.0, 2.317, -2.048], [-2.007, -1.158, -2.048], [-4.013, 2.317, -2.048], [-4.013, 0.0, -1.229], [0.0, 6.951, -1.229], [-2.007, 3.476, -1.229], [-4.013, 0.0, 1.229], [0.0, 0.0, 1.229], [-2.007, 3.476, 1.229], [-2.007, 1.158, 2.048], [-4.013, 4.634, 2.048], [0.0, 4.634, 2.048], [-2.007, 1.158, 4.506], [-4.013, -2.317, 4.506], [0.0, 4.634, 4.506], [0.0, 2.317, 5.325], [-2.007, 5.793, 5.325], [-4.013, 2.317, 5.325], [-4.014, 2.308, 7.765], [-2.019, 5.766, 7.8], [-0.018, 2.307, 7.795], [-4.036, 0.009, 8.617], [0.015, 6.9, 8.618], [-2.023, 3.444, 8.675], [-1.385, 2.229, 11.108], [-2.782, 4.595, 11.1], [-5.885, 3.092, 11.101], [-4.269, 0.281, 11.1], [-5.093, -1.788, 12.79], [-2.075, -0.06, 12.761], [-0.514, 4.319, 12.763], [-3.644, 2.524, 12.763], [-1.323, 2.12, 13.54], [-2.832, 4.722, 13.54], [-5.84, 2.989, 13.594], [-4.336, 0.376, 13.598], [-0.581, 0.817, 14.44], [-2.076, 3.422, 14.412], [-3.574, -0.928, 14.443], [-5.088, 1.683, 14.472], [-5.861, -0.511, 15.404], [-1.346, 5.583, 15.391], [-2.802, 1.265, 15.371], [-4.306, 3.872, 15.384], [-0.573, 0.814, 16.245], [-3.581, -0.926, 16.243], [-2.076, 3.417, 16.243], [-5.084, 1.687, 16.25], [-1.338, 2.111, 17.13], [-4.329, 0.377, 17.122], [-2.823, 4.713, 17.131], [-5.846, 2.998, 17.123], [-3.65, 2.511, 18.04], [-0.516, 4.315, 18.024], [-5.054, -1.772, 18.027], [-2.111, -0.078, 18.031], [-1.329, 2.12, 18.882], [-4.338, 0.366, 18.908], [-2.833, 4.713, 18.898], [-5.837, 2.994, 18.894], [-2.082, 3.429, 19.78], [-5.092, 1.666, 19.796], [-3.586, -0.931, 19.798], [-0.58, 0.809, 19.777], [-4.367, 3.841, 20.665], [-1.303, 5.598, 20.64], [-5.909, -0.532, 20.659], [-2.768, 1.284, 20.646], [-2.095, 3.422, 21.557], [-5.081, 1.668, 21.557], [-3.587, -0.925, 21.549], [-0.582, 0.798, 21.564], [-2.838, 4.72, 22.44], [-5.855, 2.973, 22.436], [-4.341, 0.371, 22.441], [-1.334, 2.104, 22.436]]}}, {"contact_face": "(0001)", "contact_strains_percent": [-1.8, -1.8], "area_angstrom2": 55.8, "formula": "B56Ge62Ta35", "electron_barrier_eV": 0.63, "hole_barrier_eV": 0.02, "interface_energy_J_per_m2": 1.24, "k_mesh": [4, 4, 1], "largest_force_eV_per_angstrom": 0.09, "relaxation_settled": true, "thickest_mixed_layer_angstrom": 0.0, "contact_atoms": 91, "contact_atoms_over_3.6_angstrom_from_the_semiconductors": 77, "structure_from_the_learned_potential": {"lattice_angstrom": [[8.027, 0.0, 0.0], [-4.013, 6.951, 0.0], [-0.864, -2.15, 39.715]], "species": ["B", "B", "B", "B", "B", "B", "B", "B", "B", "B", "B", "B", "B", "B", "Ta", "Ta", "Ta", "Ta", "Ta", "Ta", "Ta", "Ge", "Ge", "Ge", "Ge", "Ge", "Ge", "Ge", "Ge", "Ge", "Ge", "Ge", "Ge", "Ge", "Ge", "Ge", "Ge", "Ge", "Ge", "Ge", "Ge", "Ge", "Ge", "Ge", "Ge", "Ge", "Ge", "Ge", "Ge", "Ge", "Ge", "Ge", "Ge", "Ge", "Ge", "Ge", "Ge", "Ge", "Ge", "Ge", "Ge", "Ge", "Ge", "Ge", "Ge", "Ge", "Ge", "Ge", "Ge", "Ge", "Ge", "Ge", "Ge", "Ge", "Ge", "Ge", "Ge", "Ge", "Ge", "Ge", "Ge", "Ge", "Ge", "Ta", "Ta", "Ta", "Ta", "Ta", "Ta", "Ta", "B", "B", "B", "B", "B", "B", "B", "B", "B", "B", "B", "B", "B", "B", "Ta", "Ta", "Ta", "Ta", "Ta", "Ta", "Ta", "B", "B", "B", "B", "B", "B", "B", "B", "B", "B", "B", "B", "B", "B", "Ta", "Ta", "Ta", "Ta", "Ta", "Ta", "Ta", "B", "B", "B", "B", "B", "B", "B", "B", "B", "B", "B", "B", "B", "B", "Ta", "Ta", "Ta", "Ta", "Ta", "Ta", "Ta"], "cartesian_positions_angstrom": [[6.024, 1.164, -14.848], [0.866, 2.162, -14.822], [1.442, 5.132, -14.822], [3.726, 3.149, -14.821], [4.315, 6.124, -14.806], [3.149, 0.164, -14.807], [-1.43, 4.154, -14.807], [2.592, 6.452, -14.814], [4.294, 1.491, -14.815], [-0.853, 2.498, -14.814], [-0.291, 5.466, -14.798], [1.442, 0.493, -14.798], [2.011, 3.48, -14.8], [4.882, 4.48, -14.798], [-0.289, 0.844, -13.262], [0.879, 6.791, -13.263], [5.445, 2.806, -13.261], [2.569, 1.826, -13.21], [0.302, 3.824, -13.212], [3.165, 4.79, -13.209], [-2.001, 5.797, -13.127], [6.021, 1.164, -11.136], [3.344, 0.186, -11.081], [-1.515, 3.976, -11.081], [4.192, 6.284, -11.081], [0.751, 2.27, -11.037], [1.582, 5.164, -11.035], [3.671, 3.003, -11.033], [2.019, 3.478, -8.828], [6.02, 1.161, -7.949], [-1.913, 3.571, -8.611], [-0.123, 6.982, -8.61], [-3.975, 6.831, -8.607], [0.078, 4.669, -7.762], [1.943, 1.205, -7.761], [4.016, 4.558, -7.759], [2.007, 1.158, -5.325], [0.0, 4.634, -5.325], [6.02, 1.158, -5.325], [4.013, 4.634, -5.325], [4.013, 2.317, -4.506], [2.007, 5.793, -4.506], [0.0, 2.317, -4.506], [-2.007, 5.793, -4.506], [4.013, 2.317, -2.048], [2.007, 5.793, -2.048], [0.0, 2.317, -2.048], [-2.007, 5.793, -2.048], [-2.007, 3.476, -1.229], [-4.013, 6.951, -1.229], [2.007, 3.476, -1.229], [0.0, 6.951, -1.229], [6.02, 3.476, 1.229], [4.013, 6.951, 1.229], [2.007, 3.476, 1.229], [0.0, 6.951, 1.229], [0.0, 4.634, 2.048], [2.007, 1.158, 2.048], [4.013, 4.634, 2.048], [6.02, 1.158, 2.048], [0.0, 4.634, 4.506], [2.007, 1.158, 4.506], [4.013, 4.634, 4.506], [6.02, 1.158, 4.506], [2.007, 5.793, 5.325], [4.013, 2.317, 5.325], [-2.007, 5.793, 5.325], [0.0, 2.317, 5.325], [2.008, 5.872, 7.76], [-2.079, 5.757, 7.761], [0.063, 2.273, 7.761], [-0.091, 6.863, 8.603], [-1.889, 3.443, 8.602], [1.969, 3.598, 8.605], [4.01, 2.318, 7.939], [-0.004, -0.001, 8.827], [6.357, 0.476, 11.042], [4.436, 5.268, 11.038], [1.249, 1.21, 11.04], [-0.482, 6.463, 11.075], [1.83, 4.149, 11.075], [-1.338, 3.293, 11.074], [4.015, 2.318, 11.146], [0.001, 4.639, 13.122], [-0.556, 1.659, 13.212], [2.862, 5.649, 13.212], [-2.301, 6.613, 13.21], [4.596, 0.678, 13.264], [2.3, 2.641, 13.262], [5.147, 3.648, 13.26], [1.142, 5.956, 14.8], [0.0, 0.006, 14.802], [0.57, 2.992, 14.8], [-1.711, 4.97, 14.799], [5.744, 1.995, 14.816], [2.865, 0.988, 14.816], [3.432, 3.985, 14.816], [1.71, 4.313, 14.807], [-0.572, 6.283, 14.807], [-1.137, 3.322, 14.807], [1.146, 1.324, 14.824], [6.313, 0.337, 14.825], [4.584, 5.306, 14.824], [4.014, 2.323, 14.848], [2.289, 2.655, 16.48], [5.166, 3.649, 16.48], [2.864, 5.633, 16.479], [4.589, 0.66, 16.48], [0.001, 4.639, 16.484], [-2.291, 6.621, 16.479], [-0.569, 1.662, 16.479], [1.148, 1.329, 18.169], [0.574, 2.984, 18.172], [4.014, 2.322, 18.166], [3.441, 3.977, 18.169], [1.722, 4.308, 18.17], [1.148, 5.964, 18.172], [-0.572, 6.295, 18.17], [2.868, 0.999, 18.168], [-1.146, 3.315, 18.17], [-1.72, 4.971, 18.172], [4.587, 5.301, 18.17], [0.001, 0.005, 18.169], [6.308, 0.337, 18.169], [5.734, 1.991, 18.169], [2.294, 2.653, 19.857], [5.161, 3.646, 19.858], [2.868, 5.632, 19.856], [4.588, 0.667, 19.856], [0.001, 4.639, 19.855], [-2.293, 6.626, 19.857], [-0.572, 1.66, 19.857], [1.148, 1.33, 21.546], [0.574, 2.985, 21.545], [4.014, 2.322, 21.544], [3.44, 3.978, 21.545], [1.72, 4.309, 21.546], [1.147, 5.964, 21.548], [-0.572, 6.295, 21.546], [2.867, 0.998, 21.545], [-1.145, 3.315, 21.543], [-1.719, 4.971, 21.545], [4.588, 5.302, 21.544], [0.0, 0.006, 21.546], [6.307, 0.336, 21.546], [5.734, 1.991, 21.545], [2.298, 2.652, 23.237], [5.161, 3.646, 23.232], [2.873, 5.63, 23.236], [4.586, 0.674, 23.236], [-0.004, 4.636, 23.236], [-2.295, 6.623, 23.237], [-0.573, 1.664, 23.236]]}, "structure_relaxed_in_r2scan": {"lattice_angstrom": [[8.027, 0.0, 0.0], [-4.013, 6.951, 0.0], [-0.87, -2.145, 39.755]], "species": ["B", "B", "B", "B", "B", "B", "B", "B", "B", "B", "B", "B", "B", "B", "Ta", "Ta", "Ta", "Ta", "Ta", "Ta", "Ta", "Ge", "Ge", "Ge", "Ge", "Ge", "Ge", "Ge", "Ge", "Ge", "Ge", "Ge", "Ge", "Ge", "Ge", "Ge", "Ge", "Ge", "Ge", "Ge", "Ge", "Ge", "Ge", "Ge", "Ge", "Ge", "Ge", "Ge", "Ge", "Ge", "Ge", "Ge", "Ge", "Ge", "Ge", "Ge", "Ge", "Ge", "Ge", "Ge", "Ge", "Ge", "Ge", "Ge", "Ge", "Ge", "Ge", "Ge", "Ge", "Ge", "Ge", "Ge", "Ge", "Ge", "Ge", "Ge", "Ge", "Ge", "Ge", "Ge", "Ge", "Ge", "Ge", "Ta", "Ta", "Ta", "Ta", "Ta", "Ta", "Ta", "B", "B", "B", "B", "B", "B", "B", "B", "B", "B", "B", "B", "B", "B", "Ta", "Ta", "Ta", "Ta", "Ta", "Ta", "Ta", "B", "B", "B", "B", "B", "B", "B", "B", "B", "B", "B", "B", "B", "B", "Ta", "Ta", "Ta", "Ta", "Ta", "Ta", "Ta", "B", "B", "B", "B", "B", "B", "B", "B", "B", "B", "B", "B", "B", "B", "Ta", "Ta", "Ta", "Ta", "Ta", "Ta", "Ta"], "cartesian_positions_angstrom": [[6.029, 1.157, -14.878], [0.876, 2.153, -14.843], [1.441, 5.126, -14.843], [3.732, 3.146, -14.843], [4.32, 6.119, -14.833], [3.152, 0.157, -14.839], [-1.426, 4.15, -14.83], [2.596, 6.449, -14.852], [4.299, 1.492, -14.853], [-0.843, 2.496, -14.859], [-0.29, 5.465, -14.834], [1.448, 0.49, -14.837], [2.018, 3.477, -14.829], [4.888, 4.483, -14.829], [-0.283, 0.83, -13.292], [0.874, 6.796, -13.293], [5.468, 2.806, -13.292], [2.579, 1.818, -13.223], [0.3, 3.82, -13.213], [3.166, 4.791, -13.218], [-2.0, 5.8, -13.131], [6.022, 1.148, -11.125], [3.369, 0.149, -11.08], [-1.523, 3.964, -11.084], [4.186, 6.301, -11.08], [0.758, 2.253, -11.037], [1.585, 5.187, -11.038], [3.687, 2.982, -11.044], [2.004, 3.475, -8.779], [6.03, 1.16, -7.928], [-1.943, 3.557, -8.617], [-0.092, 6.97, -8.607], [-3.968, 6.86, -8.62], [0.054, 4.653, -7.759], [1.97, 1.203, -7.765], [3.996, 4.58, -7.764], [2.007, 1.158, -5.325], [0.0, 4.634, -5.325], [6.02, 1.158, -5.325], [4.013, 4.634, -5.325], [4.013, 2.317, -4.506], [2.007, 5.793, -4.506], [0.0, 2.317, -4.506], [-2.007, 5.793, -4.506], [4.013, 2.317, -2.048], [2.007, 5.793, -2.048], [0.0, 2.317, -2.048], [-2.007, 5.793, -2.048], [-2.007, 3.476, -1.229], [-4.013, 6.951, -1.229], [2.007, 3.476, -1.229], [0.0, 6.951, -1.229], [6.02, 3.476, 1.229], [4.013, 6.951, 1.229], [2.007, 3.476, 1.229], [0.0, 6.951, 1.229], [0.0, 4.634, 2.048], [2.007, 1.158, 2.048], [4.013, 4.634, 2.048], [6.02, 1.158, 2.048], [0.0, 4.634, 4.506], [2.007, 1.158, 4.506], [4.013, 4.634, 4.506], [6.02, 1.158, 4.506], [2.007, 5.793, 5.325], [4.013, 2.317, 5.325], [-2.007, 5.793, 5.325], [0.0, 2.317, 5.325], [2.026, 5.851, 7.761], [-2.059, 5.777, 7.758], [0.039, 2.275, 7.763], [-0.061, 6.873, 8.614], [-1.91, 3.461, 8.605], [1.963, 3.573, 8.617], [4.005, 2.319, 7.936], [0.004, 0.003, 8.778], [6.355, 0.491, 11.039], [4.446, 5.251, 11.032], [1.246, 1.234, 11.032], [-0.48, 6.462, 11.077], [1.83, 4.132, 11.073], [-1.348, 3.339, 11.073], [4.017, 2.335, 11.101], [0.002, 4.635, 13.122], [-0.566, 1.667, 13.211], [2.862, 5.642, 13.207], [-2.297, 6.617, 13.201], [4.572, 0.678, 13.278], [2.298, 2.654, 13.279], [5.154, 3.639, 13.279], [1.14, 5.953, 14.814], [-0.003, 0.006, 14.814], [0.568, 2.993, 14.822], [-1.709, 4.97, 14.819], [5.742, 1.991, 14.838], [2.858, 0.988, 14.844], [3.433, 3.986, 14.838], [1.708, 4.315, 14.82], [-0.572, 6.286, 14.816], [-1.138, 3.327, 14.825], [1.139, 1.332, 14.828], [6.308, 0.338, 14.828], [4.588, 5.309, 14.828], [4.013, 2.326, 14.861], [2.29, 2.658, 16.532], [5.154, 3.65, 16.528], [2.863, 5.64, 16.535], [4.583, 0.669, 16.524], [-0.003, 4.644, 16.538], [-2.298, 6.625, 16.529], [-0.572, 1.661, 16.527], [1.145, 1.331, 18.186], [0.572, 2.986, 18.185], [4.012, 2.324, 18.188], [3.442, 3.979, 18.189], [1.719, 4.309, 18.186], [1.148, 5.969, 18.187], [-0.576, 6.297, 18.185], [2.868, 1.002, 18.189], [-1.151, 3.316, 18.186], [-1.723, 4.972, 18.187], [4.585, 5.302, 18.188], [0.0, 0.007, 18.188], [6.305, 0.339, 18.19], [5.732, 1.994, 18.186], [2.291, 2.652, 19.871], [5.158, 3.653, 19.875], [2.868, 5.637, 19.868], [4.586, 0.669, 19.869], [0.001, 4.636, 19.863], [-2.291, 6.631, 19.87], [-0.576, 1.658, 19.869], [1.145, 1.331, 21.549], [0.574, 2.988, 21.55], [4.012, 2.321, 21.55], [3.44, 3.98, 21.551], [1.717, 4.31, 21.548], [1.147, 5.965, 21.55], [-0.573, 6.295, 21.551], [2.867, 0.999, 21.548], [-1.145, 3.317, 21.55], [-1.717, 4.974, 21.552], [4.587, 5.304, 21.552], [0.001, 0.007, 21.551], [6.305, 0.336, 21.548], [5.735, 1.992, 21.553], [2.296, 2.65, 23.202], [5.161, 3.646, 23.198], [2.869, 5.631, 23.205], [4.589, 0.669, 23.213], [0.004, 4.638, 23.21], [-2.297, 6.628, 23.21], [-0.571, 1.665, 23.207]]}}], "notes_on_the_results": {"notes": ["at hole barriers under 0.02 eV the Fermi level is inside r²SCAN's own valence band, whose holes may hold the barrier up", "the search could add or remove atoms at the chemical potentials given, as if from a reservoir, and the interface energy includes what that gained; had the two crystals been their only source, with pure elements left over, the same cells would give 2.18 J/m², or less if those elements reacted in turn"]}, "run_times": ["structure search with the learned potential PET-MAD, 3 runs (108 to 264 atoms): 543 to 1,590 s each on 16 vCPUs (AMD EPYC).", "r²SCAN relaxation in our DFT code (264 atoms): 472 s on 60 vCPUs (AMD EPYC).", "r²SCAN single point in our DFT code (264 atoms): 828 s on 60 vCPUs (AMD EPYC).", "r²SCAN relaxation in our DFT code, 2 runs (108 to 153 atoms): 139 to 292 s each on 16 vCPUs (AMD EPYC, Intel Xeon).", "r²SCAN single point in our DFT code, 2 runs (108 to 153 atoms): 169 to 296 s each on 16 vCPUs (AMD EPYC, Intel Xeon)."]}